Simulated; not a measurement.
{"property": "binding energies and charge levels of a defect pair", "host": "monoclinic ZrO₂", "formula": "ZrO2", "space_group": "P2_1/c", "defect": "Ge on a site of Zr next to Hf on a site of Zr", "symbol": "Ge_Zr–Hf_Zr", "method": "The defects' values and the gaps are calculated by DFT, and not measured. The main ones are the hybrid HSE06's, with PBE0's and r²SCAN's beside them where those were obtained. The program is the DFT code, a plane-wave PAW code, at 420 eV, with one mean-value k-point in each supercell. In every functional the cell is held at r²SCAN's lattice, and the host's sites and the distances between them are r²SCAN's. At each charge r²SCAN relaxed many starts in the small cell (sites, bonds made or broken, spins and random moves), and the best of those in the main cell. HSE06 then relaxed the best few at the charges that might be stable, with further starts where a carrier might settle on one atom. PBE0, whose gap is wider, relaxed HSE06's lowest states again. Charged cells have Kumagai and Oba's correction (Phys. Rev. B 89, 195205), by our own code, with the static permittivity. Band edges are the perfect crystal's in the same functional, a hybrid's from a coarse mesh plus r²SCAN's change to a fine one, and they aren't shifted to the measured gap. As a check of the size, r²SCAN's lowest structures were relaxed again in the large cell. There is no spin–orbit coupling, dispersion term or vibrational energy. Each run's spin is collinear and fixed. Open shells with no net spin were tried only on dangling bonds in a covalent crystal, or where some moments had turned over by themselves. Holes on separate anions were mostly tried only with parallel spins, so their net spin is undecided.", "known_error": "Against 60 measured levels of pairs, most of them in Si and none a deep one in an oxide, this method's HSE06 missed by 0.09 eV on average and by at most 0.42, so close levels or spins may be in the wrong order, and 14 of the 60 came out metastable or at or beyond a band's edge. Against 18 measured binding energies HSE06 missed by 0.21 eV on average and by at most 0.74, nearly always binding too strongly. Other functionals' values weren't checked against measurements. Levels in wide-gap oxides and nitrides are probably less sure, since they move with the share of exact exchange. The large cell moved about 95% of r²SCAN's levels and bindings by 0.09 eV or less, though it tends to move a layered host's further. Searching 61 defects again, with three times the random moves, found a lower state in HSE06 for 5 of them, by 0.2 to 0.5 eV, and at 7 of 183 stable charges.", "definitions": "The two parts are nearest neighbours of their kinds of site, and an interstitial lies beside its partner or on an atom beside it. A binding energy is the separate parts' energy less the pair's, so it's positive where they attract. At a fixed charge the parts share it in the cheapest way that their counted states allow, which may leave a hole (h⁺) or an electron (e⁻) to the crystal. At a given Fermi level each has its own stable charge, and electrons come and go at that level. A neutral defect is the lowest of its neutral state and its charged ones with their carriers given to the crystal, at the band's edge or self-trapped. Each charge has the lowest sites, shape and spin that were found for it, so a level may join states on unlike sites. Levels are thermodynamic. Stable charges, structures and unlabelled values are HSE06's. A level at or just beyond an edge is of a localised state, and may lie inside the real gap, above all where HSE06's is too narrow. Another functional's values are for the same charges, from its own valence band, and may lie outside its own gap. They're left out where no such state was obtained in it, or its lowest isn't counted. A state isn't counted if a carrier has over 30% of its weight spread on the far half of the atoms, so shallow, hydrogen-like levels are missing, and such a donor or acceptor shows as charged across the gap. Nor is one in which the host breaks down at an extreme charge, by joining its anions with more holes than the parts bring or by further atoms leaving their sites, though most that have a milder charge's shape do count, as do most pairs with v_O at +2. Such states weren't searched in full. A state's energy is its cell's less the perfect cell's, with its electrons exchanged at the valence band's top and no reservoir for its atoms. Its nearest atoms are in Å from its middle. An atom's moment is the spin in its share of the cell, which can be a neighbour's dangling bond's. A small v is a vacancy.", "band_gap_eV": {"HSE06": 5.21, "PBE0": 5.97, "r2SCAN": 4.16}, "binding_energies": {"at_fixed_charge": [{"reaction": "Ge_Zr(+1) + Hf_Zr(0) → Ge_Zr–Hf_Zr(+1)", "binding_eV": {"HSE06": 0.02, "PBE0": 0.02, "r2SCAN": 0.03, "r2SCAN_in_the_large_cell": 0.03}}, {"reaction": "Ge_Zr(0) + Hf_Zr(0) → Ge_Zr–Hf_Zr(0)", "binding_eV": {"HSE06": 0.01, "PBE0": 0.01, "r2SCAN": 0.01, "r2SCAN_in_the_large_cell": 0.01}}, {"reaction": "Ge_Zr(-2) + Hf_Zr(0) → Ge_Zr–Hf_Zr(-2)", "binding_eV": {"HSE06": 0.02, "PBE0": 0.02, "r2SCAN": 0.02, "r2SCAN_in_the_large_cell": 0.01}}], "by_fermi_level_in_HSE06": [{"fermi_level": "the host's own trapped hole's", "reaction": "Ge_Zr(+1) + Hf_Zr(0) → Ge_Zr–Hf_Zr(+1)", "binding_eV": {"HSE06": 0.02}}, {"fermi_level": "mid-gap", "reaction": "Ge_Zr(0) + Hf_Zr(0) → Ge_Zr–Hf_Zr(0)", "binding_eV": {"HSE06": 0.01}}, {"fermi_level": "the conduction band's bottom", "reaction": "Ge_Zr(-2) + Hf_Zr(0) → Ge_Zr–Hf_Zr(-2)", "binding_eV": {"HSE06": 0.02}}], "between_neutral_defects_in_HSE06": {"binding_eV": {"HSE06": 0.01}, "with_their_carriers_in_the_crystal": []}, "further_apart_in_r2SCAN": {"charge": 0, "about": "Some pairings beyond nearest neighbours, on the nearest pair's kinds of site, each relaxed once at its spin, with no search. A negative energy means that it's bound more strongly.", "pairings": [{"sites_apart_Å": 4.56, "energy_above_the_nearest_pair_eV": {"r2SCAN": 0.01}}]}}, "stable_charges_in_HSE06": [1, 0, -2], "charge_transition_levels": [{"transition": "(+1/0)", "above_valence_band_eV": {"HSE06": 0.59, "PBE0": 0.97, "r2SCAN": 0.05, "r2SCAN_in_the_large_cell": 0.05}, "below_conduction_band_in_HSE06_eV": 4.62}, {"transition": "(0/-2)", "above_valence_band_eV": {"HSE06": 3.7, "PBE0": 4.09, "r2SCAN": 3.03, "r2SCAN_in_the_large_cell": 3.05}, "below_conduction_band_in_HSE06_eV": 1.5}], "levels_of_metastable_charges_between": [{"transition": "(0/-1)", "above_valence_band_eV": {"HSE06": 3.95, "r2SCAN": 3.23}, "below_conduction_band_in_HSE06_eV": 1.26}, {"transition": "(-1/-2)", "above_valence_band_eV": {"HSE06": 3.46, "r2SCAN": 2.84}, "below_conduction_band_in_HSE06_eV": 1.75}], "parts_alone": {"Ge_Zr": {"stable_charges_in_HSE06": [1, 0, -2], "charge_transition_levels": [{"transition": "(+1/0)", "above_valence_band_eV": {"HSE06": 0.58, "PBE0": 0.96, "r2SCAN": 0.04, "r2SCAN_in_the_large_cell": 0.03}, "below_conduction_band_in_HSE06_eV": 4.63}, {"transition": "(0/-2)", "above_valence_band_eV": {"HSE06": 3.71, "PBE0": 4.09, "r2SCAN": 3.04, "r2SCAN_in_the_large_cell": 3.05}, "below_conduction_band_in_HSE06_eV": 1.5}], "levels_of_metastable_charges_between": [{"transition": "(0/-1)", "above_valence_band_eV": {"HSE06": 3.96, "PBE0": 4.35, "r2SCAN": 3.24, "r2SCAN_in_the_large_cell": 3.25}, "below_conduction_band_in_HSE06_eV": 1.25}, {"transition": "(-1/-2)", "above_valence_band_eV": {"HSE06": 3.46, "PBE0": 3.84, "r2SCAN": 2.84, "r2SCAN_in_the_large_cell": 2.84}, "below_conduction_band_in_HSE06_eV": 1.75}]}, "Hf_Zr": {"stable_charges_in_HSE06": [0], "charge_transition_levels": []}}, "states": [{"method": "HSE06", "charge": 1, "stable_for_fermi_levels_eV": [0.0, 0.59], "net_spin_μB": 1, "structure": "One Ge lies on a 7-fold site of Zr, with 6 O at 1.85 to 2.15 Å. One Hf lies on a 7-fold site of Zr, with 7 O at 2.02 to 2.27 Å. Those two atoms are 3.86 Å apart. Its largest moments, in μB, are 0.76 on O and 0.10 on O.", "energy_eV": {"HSE06": -11639.037}, "of_which_Kumagai_Oba_correction_eV": 0.045, "nearest_atoms": ["Ge -0.98 -0.20 -1.65", "Hf 0.98 0.20 1.65", "O -2.50 0.85 -1.78", "O -1.83 -1.60 -0.71", "O -1.62 -0.88 -3.31", "O -0.15 0.78 -0.22", "O 0.55 -1.28 -2.25", "O 2.07 1.70 0.85", "O 2.68 -0.92 1.92", "O 1.72 0.88 3.50", "O 0.54 -1.50 0.43", "O -0.60 1.34 2.53", "O 0.18 1.29 -2.70", "O -0.16 -1.36 2.85"]}, {"method": "HSE06", "charge": 0, "stable_for_fermi_levels_eV": [0.59, 3.7], "net_spin_μB": 0, "structure": "One Ge lies on a 7-fold site of Zr, with 6 O at 1.86 to 2.31 Å. One Hf lies on a 7-fold site of Zr, with 7 O at 2.05 to 2.26 Å. Those two atoms are 3.17 Å apart.", "energy_eV": {"HSE06": -11638.447}, "of_which_Kumagai_Oba_correction_eV": 0, "nearest_atoms": ["Ge 1.18 -0.21 1.04", "Hf -1.18 0.21 -1.04", "O -0.32 0.87 0.85", "O 0.28 -1.59 1.91", "O 1.99 0.90 2.38", "O 0.55 -0.87 -0.67", "O 2.71 -1.23 0.39", "O 0.04 1.68 -1.78", "O -2.67 1.32 -0.04", "O -1.83 -1.29 -2.40", "O -2.30 1.24 -2.67", "O -2.24 -1.34 0.21", "O 2.42 1.35 -0.11", "O 2.64 -1.54 3.09"]}, {"method": "HSE06", "charge": -1, "stable_for_fermi_levels_eV": null, "net_spin_μB": 1, "structure": "One Ge lies 0.40 Å from a 7-fold site of Zr, with 3 O at 1.84 to 1.87 Å. One Hf lies on a 7-fold site of Zr, with 7 O at 2.04 to 2.27 Å. Those two atoms are 3.06 Å apart. Its largest moments, in μB, are 0.48 on Ge.", "energy_eV": {"HSE06": -11634.499}, "of_which_Kumagai_Oba_correction_eV": 0.081}, {"method": "HSE06", "charge": -2, "stable_for_fermi_levels_eV": [3.7, 5.21], "net_spin_μB": 0, "structure": "One Ge lies 0.31 Å from a 7-fold site of Zr, with 3 O at 1.95 to 2.02 Å. One Hf lies on a 7-fold site of Zr, with 7 O at 2.05 to 2.28 Å. Those two atoms are 3.11 Å apart.", "energy_eV": {"HSE06": -11631.041}, "of_which_Kumagai_Oba_correction_eV": 0.312, "nearest_atoms": ["Ge 1.11 -0.24 1.07", "Hf -1.11 0.24 -1.07", "O -0.49 0.84 0.84", "O 0.17 -1.75 1.90", "O 0.58 -0.92 -0.76", "O 0.13 1.72 -1.77", "O -1.77 -1.24 -2.46", "O -2.71 1.36 -0.11", "O -2.21 1.29 -2.70", "O -2.21 -1.33 0.16", "O 3.16 -1.46 0.00", "O 2.20 1.45 2.74", "O 2.68 1.51 -0.16", "O 2.67 -1.39 2.97"]}], "search": {"charges_tried": [-4, -3, -2, -1, 0, 1], "r2SCAN_relaxations_in_the_small_cell": 356, "r2SCAN_relaxations_in_the_main_cell": 34, "HSE06_relaxations": 18}, "host_crystal": {"lattice": "relaxed in r²SCAN", "primitive_cell_Å": ["5.1540 0.0000 -0.0098", "0.0000 5.2256 0.0000", "-0.8618 0.0000 5.2606"], "atoms_Å": ["Zr 0.9036 0.2201 1.5249", "Zr 3.3885 5.0055 3.7259", "Zr 3.8195 2.8328 1.0956", "Zr 0.4727 2.3927 4.1552", "O -0.1904 3.8812 2.7459", "O 4.4826 1.3444 2.5049", "O 4.0516 1.2684 5.1352", "O 0.2405 3.9572 0.1156", "O 1.6574 0.8734 3.4432", "O 2.6348 4.3522 1.8076", "O 2.2039 3.4861 4.4379", "O 2.0883 1.7394 0.8129"], "static_permittivity_in_r2SCAN_xx_yy_zz": [22.5, 21.0, 16.8], "supercells": {"small": {"atoms": 72, "nearest_image_Å": 9.6}, "main": {"atoms": 144, "nearest_image_Å": 12.5, "matrix": [[-1, -2, -1], [1, -2, 1], [-2, 1, 1]], "k_point": [0.23, -0.23, 0.208]}, "large": {"atoms": 288, "nearest_image_Å": 16}}}, "notes_on_the_results": {"notes_with_values_in_HSE06_unless_they_name_another_method": ["In HSE06 the host traps a hole by itself, 0.17 eV from the band's edge, so a further one that a defect holds no more than 0.05 eV deeper isn't counted."]}, "run_times": ["search of many r²SCAN relaxations, four at a time, in the small cell, 8 runs (72 atoms): 820 to 1,500 s each on 16 vCPUs (AMD EPYC, Intel Xeon).", "r²SCAN relaxation, in the main cell, 36 runs: 39 to 281 s each on 8 vCPUs (AMD EPYC, Intel Xeon).", "HSE06 band edges, in the primitive cell (12 atoms): 15 s on 32 vCPUs (AMD EPYC).", "r²SCAN band edges, in the primitive cell, 2 runs (12 atoms): 4 to 33 s each on 32 vCPUs (AMD EPYC).", "HSE06 relaxation, in the main cell, 19 runs: 6 to 19 s each on one H100.", "r²SCAN relaxation, in the large cell, 4 runs: 4 to 10 s each on one H100.", "PBE0 relaxation, in the main cell, 4 runs: 6 to 9 s each on one H100.", "PBE0 band edges, in the primitive cell (12 atoms): 13 s on 32 vCPUs (AMD EPYC)."]}